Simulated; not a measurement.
{"formula": "C8H13CdCl2N5O4", "space_group": "P-1", "property": "point defect", "of": {"defect": "S on O's site", "site": ["O", "2i", 0.4489, 0.95, 0.7072]}, "method": {"name": "r²SCAN+rVV10 supercell at one k-point, searched from several starting structures in PBEsol, corrected for its size, and set against HSE06's band edges", "program": "VASP 6.6.1, with our DFT code for the band edges and the permittivity, and pydefect 0.10.1 for the correction"}, "notes": ["Charges from +2 to −2 were calculated, in a supercell of 132 atoms whose images lie 9.6 Å apart. There, at one mean-value k-point, away from Γ, VASP relaxed 17 defect structures with PBEsol, and then, with r²SCAN+rVV10, the best at each charge that the defect held. A relaxation stops, often at its first step in the second functional, once it is predicted to gain under 4 meV more in the first or 8 meV in the second, and that gain is counted. One that runs out of steps may have up to 50 meV left. The size correction (after Kumagai and Oba) uses a static permittivity of 3.9 to 5.0 by axis. Of three sites it is on the one that is lowest at a charge of 0, by 0.97 and 1.27 eV in PBEsol. Its other charges were started only there, and on another site its levels may differ. Of the four sites that O has, only three were calculated.", "An electron that might trap itself beside it wasn't sought. Only the nearest neighbours are listed, so longer bonds may be left out.", "The remaining notes are on the crystal's structure and ground state.", "The gap in r²SCAN+rVV10 is typically 20 to 30% too narrow, by our tests."], "caution": "Some of these results are doubtful; see the notes after them.", "values": {"stable_charges": null, "transition_levels": null, "formation_energy_with_fermi_level_at_valence_band_top_eV": null, "formation_energy_with_fermi_level_in_mid_gap_eV": null}, "structure": {"cell": {"a": 7.259, "b": 7.752, "c": 12.328, "alpha": 85.18, "beta": 75.62, "gamma": 79.28}, "sites": [["Cd", "2i", 0.2238, 0.4909, 0.0576], ["C", "2i", 0.0335, 0.2093, 0.7803], ["C", "2i", 0.0781, 0.6003, 0.6139], ["C", "2i", 0.0795, 0.4342, 0.6707], ["C", "2i", 0.2013, 0.2907, 0.6156], ["C", "2i", 0.2748, 0.9697, 0.6735], ["C", "2i", 0.3164, 0.4438, 0.4617], ["C", "2i", 0.3818, 0.0933, 0.1494], ["C", "2i", 0.4223, 0.9597, 0.8266], ["O", "2i", 0.0215, 0.2554, 0.3536], ["O", "2i", 0.2163, 0.9242, 0.4087], ["O", "2i", 0.3087, 0.2703, 0.1816], ["O", "2i", 0.4489, 0.95, 0.7072], ["N", "2i", 0.024, 0.6204, 0.226], ["N", "2i", 0.1689, 0.1478, 0.687], ["N", "2i", 0.2031, 0.5934, 0.5087], ["N", "2i", 0.3218, 0.2873, 0.5143], ["N", "2i", 0.4287, 0.4596, 0.3578], ["H", "2i", 0.0154, 0.877, 0.1491], ["H", "2i", 0.1214, 0.0306, 0.4074], ["H", "2i", 0.1812, 0.8823, 0.7234], ["H", "2i", 0.2077, 0.7138, 0.4654], ["H", "2i", 0.1946, 0.2693, 0.2458], ["H", "2i", 0.2836, 0.0068, 0.1957], ["H", "2i", 0.3109, 0.9409, 0.585], ["H", "2i", 0.3397, 0.9633, 0.3774], ["H", "2i", 0.3271, 0.8681, 0.8693], ["H", "2i", 0.3589, 0.0932, 0.8532], ["H", "2i", 0.3927, 0.0845, 0.0601], ["H", "2i", 0.4029, 0.5684, 0.3087], ["H", "2i", 0.4716, 0.3467, 0.3156], ["Cl", "2i", 0.0318, 0.7177, 0.9451], ["Cl", "2i", 0.4901, 0.6517, 0.0994]], "relaxed_in": "r²SCAN+rVV10", "starting_structure": "a measured one from the Crystallography Open Database"}, "ground_state": {"method": "r²SCAN+rVV10", "program": "our DFT code", "energy_above_hull_meV_per_atom": 163, "magnetic_order": "none"}, "notes_on_the_results": {"notes": ["The band edges are HSE06's, by our DFT code, 4.5 eV apart. Aligned by the mean electrostatic potential, HSE06's valence-band top lies 0.39 eV below r²SCAN+rVV10's, and its conduction-band bottom 0.41 eV above r²SCAN+rVV10's, whose gap is 3.65 eV with the supercell's settings. Unless it is said below, a deep level stays put while those edges move, so its depth changes by that edge's shift.", "The defect's levels aren't settled, since at a charge of −2 the whole cell rearranged. Started from the same rearrangement, the perfect supercell gains nothing that matters in PBEsol, so the rearrangement is the defect's own, and reaches too far for this cell.", "The study goes on without counting those runs of the defect, so none of the numbers below is settled. That leaves no calculated state at a charge of −2, though one there may be stable. It may lie far lower, so any formation energy below may be far too high, and any charge beyond those that were calculated is a guess. The states that are counted give no level in the gap.", "At a charge of 0, it has 2 C at 1.79 to 1.81 Å and 1 H at 2.18 Å, where O had 2 C at 1.40 to 1.44 Å and 1 H at 1.83 Å, and lies 0.4 Å off the site.", "Formation energy, not settled: 0.49 eV with the Fermi level in mid-gap (0.49 eV at the valence-band top and 0.49 eV at the conduction-band bottom), with chemical potentials, counted from the elements at 0 K, of −0.71 eV for S and −2.29 eV for O, in equilibrium with elemental C, solid CdCO₃ from the Materials Project, solid C₃H₆N₆, solid NH₄CH₂O₂N from the Materials Project and solid CdS from the Materials Project. By these energies the crystal can't form from Cl₂, H₂, N₂ and O₂ at 1000 K and 1 bar (−1.20 eV for Cl, −0.71 eV for H, −1.03 eV for N and −1.10 eV for O), so, of the growths that its competing phases allow, the one that needs the least of those gases is taken, whether or not it is the best. These energies put the crystal 162 meV per atom above its competing phases of other formulas, so it is taken as level with them, which narrows the chemical potentials' range or fixes them.", "At a charge of −2 at least one starting structure didn't settle, or rearranged the whole cell, and is left out.", "These further numbers aren't settled. A state at a charge of −2 isn't counted, since the whole cell rearranged. If it is counted, then by r²SCAN+rVV10's own states, at 0 and −2, (0/−2) lies 0.73 eV below the conduction-band bottom. At a charge of +1 the search for a trapped hole found one that is bound by 0.62 eV, but only 18% of it lies on its leading atom. The distortion that traps the hole costs 0.56 eV, so that its light would peak at 3.27 eV."], "on_the_method": {"known_error": "This sort of defect wasn't checked systematically, but donors' levels deeper than 0.1 eV were 0.4 eV from measured ones on average, and anion vacancies' 0.6 eV; formation energies were 0.5 eV off for Schottky and Frenkel pairs, nearly all in halides, and a like calculation of neutral oxygen vacancies was 0.8 eV off."}}, "run_times": {"this_property": ["Our DFT code, r²SCAN single point, 2 runs (66 atoms): 11 s (18 k-points) and 28 s (75 k-points) on 16 vCPUs (AMD EPYC).", "Our DFT code, r²SCAN single point with band energies, 3 runs (66 atoms): from 13 s (18 k-points, bands at 15 k-points) to 38 s (18 k-points, bands at 94 k-points) on 16 vCPUs, summing to 84 s.", "Our DFT code, HSE06 single point (66 atoms, 12 k-points): 2.3 min on 32 vCPUs (Intel Xeon).", "Our DFT code, r²SCAN DFPT Γ-point phonons, permittivity and Born charges with their ground state (66 atoms, 18 k-points, further k-points of its own for the field's response): 6.0 min on 16 vCPUs (Intel Xeon).", "pydefect, finite-size charge corrections, 30 runs: 2 to 17 s each on 4 vCPUs, summing to 2.7 min.", "Its runs, timed or not, include those on the perfect crystal, and any on an element, but not those behind its hull of competing phases."]}}